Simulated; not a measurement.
{"formula": "Sc4PdTe", "space_group": "Pnma", "property": "magnetic ground state among collinear orders", "method": {"name": "r²SCAN", "program": "dft", "known_error": "On metals with no moment on V to Ni or in an f shell in our tests, it told rightly whether a magnet has a net moment or is an antiferromagnet in 4 of 7, gave moments to 7 of 18 that have no magnetic order, and made weak magnets' moments several times too large. Its competing phases and elements may have used any of our builds. Put on one zero, their energies agreed within 0.13 meV per atom in nine of ten, but about one magnetic run in fifty ended in another state."}, "notes": ["The moments are spins alone, and a site's is that within a sphere whose radius is about 0.4 of its atom's shortest bond.", "A label such as Sc2 counts that element's sites, in the structure's order.", "The values with spin–orbit coupling rest on a further run, with no atom moved and the spins started along c. All the others leave it out.", "r²SCAN can give a metal moments that are too large, or that the real one lacks, and can choose the wrong order."], "caution": "Some of these results are doubtful; see the notes after them.", "structure": {"cell": {"a": 7.706, "b": 3.782, "c": 18.032}, "sites": [["Sc", "4c", -0.0112, 0.25, 0.0688], ["Sc", "4c", 0.3461, 0.25, 0.151], ["Sc", "4c", 0.3716, 0.25, 0.9448], ["Sc", "4c", 0.4705, 0.25, 0.7129], ["Pd", "4c", 0.2571, 0.25, 0.5535], ["Te", "4c", 0.2263, 0.25, 0.3114]], "relaxed_in": "r²SCAN", "starting_structure": "a calculated one from the Alexandria database"}, "values": {"magnetic_order": "antiferromagnetic", "kind_of_order_is_decided_in_this_method": false, "net_moment_μB_per_formula_unit": 0.0, "site_moments_μB": {"Sc2": [0.08, -0.08], "Sc3": [0.19, -0.19], "Sc4": [0.08, -0.08], "Pd": [0.05, -0.05]}, "with_spin_orbit": {"sizes_of_spin_moments_μB": {"Sc": {"from": 0.02, "to": 0.18}}}, "without_it_on_the_same_k_points": {"sizes_of_spin_moments_μB": {"Sc": {"from": 0.02, "to": 0.18}}}, "list_of_orders": [{"order": "the ground state's order (spins opposed in none of the Sc3–Sc3 pairs at 6.35 Å and all at 8.01 Å)", "energy_meV_per_magnetic_atom": -0.8}, {"order": "parallel spins", "energy_meV_per_magnetic_atom": 0}, {"order": "spins opposed in all of the Sc3–Sc3 pairs at 6.35 Å and half at 8.01 Å", "energy_meV_per_magnetic_atom": 0.2}, {"order": "no moments", "energy_meV_per_magnetic_atom": 27}]}, "ground_state": {"method": "r²SCAN", "program": "dft", "energy_above_hull_meV_per_atom": 18}, "notes_on_the_results": {"notes": ["By their coarse meshes of k-points, the list's energies can be several meV off.", "The magnetic order is undecided, since the lowest states are too close to rank with confidence. One of them has a net moment of 0.7 μB per formula unit, and the values are for another. Spins are parallel out to 7.71 Å, and opposed in all of the Sc3–Sc3 pairs at 8.01 Å and in none at 8.30 Å. The spins form (001) layers 2.0 to 7.0 Å apart, two up and two down.", "This is the lowest state found from 12 collinear starts. The list's distances and energies, per magnetic atom, are from rougher runs with fewer k-points, on the structure relaxed from parallel spins. With the full k-points, and relaxed only where that promised a gain, this state lies 1.5 meV per magnetic atom below parallel spins. Relaxing this order promised next to no gain, so its structure is the one to which the parallel start relaxed. The atoms that count as magnetic here are 1/4 of the Sc."]}}